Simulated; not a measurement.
{"formula": "LaPd2Ga2", "space_group": "P4/nmm", "property": "vacancy", "of": {"defect": "Pd vacancy", "site": ["Pd", "2a", 0.75, 0.25, 0], "charge": 0}, "method": {"name": "r²SCAN supercell, relaxed in a fixed cell", "program": "dft", "known_error": "In 25 pure metals the vacancy's energy was 0.3 eV from the measured one on average and up to 1.1 eV off; no alloy or metallic compound was checked, and of magnetic compounds only two oxides, whose O vacancies were 0.3 and 0.9 eV too high."}, "notes": ["It is in a supercell of 50 atoms that repeats every 9.9 Å.", "In the compound the chemical potential of Pd is at most its element's, and wherever it is lower, the vacancy costs less by as much.", "An element's sites are numbered in the order in which the structure lists them."], "caution": "The crystal's structure or ground state is in some doubt; see the notes after the results.", "values": {"formation_energy_with_its_atom_put_in_its_element_eV": 1.42, "the_same_with_no_atom_moved_eV": 1.68, "element_as": "fcc Pd (space group Fm-3m, ferromagnetic in r²SCAN, unlike the real metal; the moments lower that metal by about 10 meV per Pd atom)", "change_of_net_moment_muB": 0.0}, "structure": {"origin_choice": 2, "cell": {"a": 4.426, "c": 10.01}, "sites": [["La", "2c", 0.25, 0.25, 0.2508], ["Pd", "2a", 0.75, 0.25, 0], ["Pd", "2c", 0.25, 0.25, 0.6284], ["Ga", "2b", 0.75, 0.25, 0.5], ["Ga", "2c", 0.25, 0.25, 0.8779]], "relaxed_in": "r²SCAN", "starting_structure": "a calculated one from the Materials Project"}, "ground_state": {"method": "r²SCAN", "program": "dft", "energy_above_hull_meV_per_atom": 0, "magnetic_order": "none"}, "notes_on_the_results": {"notes": ["Of the sites that DFT relaxed, the cheapest is Pd1.", "Relaxing moves the nearest atoms: 4 Ga by 0.23 Å inwards. The distances that shorten by 0.4 Å or more, to under 3.6 Å, are 4 Ga–Ga from 3.97 to 3.56 Å.", "A learned potential (PET-OMat) gave DFT its first guesses, and found no other low minimum by pushing the atoms around this vacancy. Also relaxed: Pd2, 0.61 eV higher (its largest move is Ga's 0.25 Å). That comparison is only on the relaxation's coarser k-points.", "The remaining notes are on the crystal's structure and ground state.", "Learned potentials relaxed some other structures of this formula and put them higher, and DFT didn't calculate them, so one may still be lower."]}, "run_times": {"this_property": ["The learned potential PET-OMat, relaxations of a supercell with a vacancy (49 atoms, 2 defect positions): 35 s on 16 vCPUs (AMD EPYC).", "r²SCAN relaxation in a fixed cell, 4 runs (3×3×3 k-mesh): from 36 s (50 atoms, 4 steps) to 82 s (49 atoms, 8 steps) on 16 vCPUs (AMD EPYC), summing to 3.7 min.", "r²SCAN single point, 9 runs (49 atoms): from 22 s (3×3×3 k-mesh) to 1.7 min (144 k-points) on 16 vCPUs (AMD EPYC), summing to 7.2 min.", "r²SCAN single point, 2 runs (10 atoms): 10 s (135 k-points) and 27 s (720 k-points) on 4 vCPUs (AMD EPYC).", "Together these used 3.1 vCPU-hours.", "Its runs, timed or not, include those on the perfect crystal, but not any shared ones behind its element's energy."]}}